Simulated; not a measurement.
{"formula": "Y2Ru2Zn", "space_group": "Immm", "property": "orbital make-up of the electronic states", "method": {"name": "r²SCAN, with Löwdin's projections of the states", "program": "our DFT code", "known_error": "In our tests on 61 crystals, our DFT code and VASP agreed within 0.05 eV on a centre and 1 point on a share nine times in ten, but another choice of orbitals often changes a share by 10 to 60% of itself, and typically moves a centre by 0.1 eV, or by 0.3 for an early metal's d and 0.7 for a metal's p."}, "notes": ["Our DFT code projects the states on free atoms' orbitals, made orthogonal by Löwdin's method, and our own script averages over energy, so counts and shares are approximate.", "A shell's centre is the mean energy of the middle 80% of its filled states, over all its element's atoms, and its marks are the means around their 10% and 90% points. Its count includes its share of the bonds, so a formally empty shell has one too.", "In our tests against measurement (in arXiv:1505.05245 and arXiv:2007.11150), r²SCAN put the d states of Zn and Cd 1.6 to 3.2 eV too high.", "Energies are from the Fermi level, and states are counted down to −12 eV, or −17 for Y 4d and Zn 3d. A shell may have gaps between its marks, so its centre is a mean and needn't be a level. Weight in a distant band can pull a mark far out, and the centre too.", "Densities of states are of both spins, and are converged to about 5%, except beside narrow peaks and in dips. Those at the Fermi level are averaged over about 0.1 eV, so beside a steep edge they take in its tail.", "The rest of the states lies in shells that aren't named, such as most elements' outer s, or in no orbital, as between the atoms. Most metals' empty p shells aren't projected on, so their neighbours' counts and shares take in part of that weight.", "The d shell of Y is wide enough to take in part of the neighbours' states, so its weight in the filled states and at the Fermi level can be too high."], "caution": "The crystal's structure or ground state is in some doubt; see the notes after the results.", "structure": {"cell": {"a": 4.318, "b": 5.487, "c": 8.404}, "sites": [["Y", "4i", 0, 0, 0.2962], ["Ru", "4g", 0, 0.2749, 0], ["Zn", "2b", 0, 0.5, 0.5]], "relaxed_in": "r²SCAN", "starting_structure": "a calculated one from the Open Quantum Materials Database"}, "values": {"filled_shells": {"Y 4d": {"electrons_per_atom": 2.0, "centre_eV": -2.17, "lower_mark_eV": -4.3, "upper_mark_eV": -0.6}, "Ru 4d": {"electrons_per_atom": 7.6, "centre_eV": -2.11, "lower_mark_eV": -3.5, "upper_mark_eV": -0.8}, "Zn 3d": {"electrons_per_atom": 9.9, "centre_eV": -7.13, "lower_mark_eV": -7.2, "upper_mark_eV": -7.1}}, "states_at_the_fermi_level_per_eV_per_atom": 0.67, "mean_states_per_eV_per_atom_in_ranges_from_the_fermi_level": {"−1.5 to 0 eV": 0.91, "−0.3 to 0 eV": 0.66, "0 to 0.3 eV": 0.76, "0 to 1.5 eV": 0.81}, "shares_at_the_fermi_level_percent": {"Ru 4d": 50, "Y 4d": 28, "Zn 3d": 1, "the rest": 21}, "states_at_the_fermi_level_per_eV_per_atom_of_its_element": {"Y 4d": 0.48, "Ru 4d": 0.84, "Zn 3d": 0.02}}, "ground_state": {"method": "r²SCAN", "program": "our DFT code", "energy_above_hull_meV_per_atom": 8, "magnetic_order": "ferromagnetic", "kind_of_order_is_decided_in_this_method": false}, "notes_on_the_results": {"notes": ["Within 1.5 eV of the Fermi level the density of states, per eV and atom and averaged over about 0.1 eV, is highest (1.59) at −1.35 eV. Within 1.5 eV of the Fermi level it is lowest (0.57) at −0.60 eV.", "The remaining notes are on the crystal's structure and ground state.", "The magnetic order is undecided, since the lowest states are too close to rank with confidence. DFT often gives a metal weak moments that the real one lacks, so this one's may not be real."]}, "run_times": {"this_property": ["Our DFT code, r²SCAN single point with density of states (5 atoms, 11×11×11 k-mesh, 19×19×19 k-mesh for the density of states, spin-polarised): 45 s on 16 vCPUs (AMD EPYC)."]}}